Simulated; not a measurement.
{"formula": "Li2V2O3(PO4)2", "space_group": "P2_12_12", "property": "orbital make-up of the electronic states", "method": {"name": "r²SCAN, with Löwdin's projections of the states", "program": "our DFT code", "known_error": "In our tests on 61 crystals, our DFT code and VASP agreed within 0.05 eV on a centre and 1 point on a share nine times in ten, but another choice of orbitals often changes a share by 10 to 60% of itself, and typically moves a centre by 0.1 eV, or by 0.3 for an early metal's d and 0.7 for a metal's p."}, "notes": ["Our DFT code projects the states on free atoms' orbitals, made orthogonal by Löwdin's method, and our own script averages over energy, so counts and shares are approximate.", "A shell's centre is the mean energy of the middle 80% of its filled states, over all its element's atoms, and its marks are the means around their 10% and 90% points. Its count includes its share of the bonds, so a formally empty shell has one too.", "What a shell has below the lowest energy that is counted, as in the 2s bands of N, O and F, is left out, so its count can be short.", "Energies are from the valence-band top, and states are counted down to −12 eV. A shell may have gaps between its marks, so its centre is a mean and needn't be a level. Weight in a distant band can pull a mark far out, and the centre too.", "The shares of the highest filled and the lowest empty state are means over any states that are degenerate with them. Those within 0.3 eV can differ, since a flatter band nearby can outweigh that state.", "The rest of the states lies in shells that aren't named, such as most elements' outer s, or in no orbital, as between the atoms. Most metals' empty p shells aren't projected on, so their neighbours' counts and shares take in part of that weight.", "The remaining notes are on the crystal's structure and ground state.", "In our tests on thirteen oxides of pentavalent V, the gap in r²SCAN was from 13% narrower than the measured one to 30% wider, and more often wider."], "structure": {"cell": {"a": 7.829, "b": 10.594, "c": 5.285}, "sites": [["Li", "4c", 0.1092, 0.1229, 0.0501], ["V", "4c", 0.1979, 0.9524, 0.478], ["P", "4c", 0.0527, 0.6862, 0.6751], ["O", "2a", 0, 0, 0.3064], ["O", "4c", 0.0079, 0.2627, 0.9202], ["O", "4c", 0.0849, 0.3875, 0.5244], ["O", "4c", 0.1115, 0.791, 0.4876], ["O", "4c", 0.179, 0.0052, 0.7563], ["O", "4c", 0.2077, 0.5959, 0.71]], "relaxed_in": "r²SCAN", "starting_structure": "a calculated one from the Alexandria database"}, "values": {"filled_shells": {"V 3d": {"electrons_per_atom": 2.9, "centre_eV": -3.73, "lower_mark_eV": -6.2, "upper_mark_eV": -1.9}, "P 3p": {"electrons_per_atom": 1.0, "centre_eV": -4.78, "lower_mark_eV": -6.1, "upper_mark_eV": -1.7}, "O 2p": {"electrons_per_atom": 4.9, "centre_eV": -2.61, "lower_mark_eV": -5.9, "upper_mark_eV": -0.3}}, "shares_within_0.3_eV_of_the_valence_band_top_percent": {"O 2p": 97, "V 3d": 1, "the rest": 1}, "shares_within_0.3_eV_of_the_conduction_band_bottom_percent": {"V 3d": 79, "O 2p": 18, "P 3p": 1, "the rest": 2}, "shares_of_the_highest_filled_state_percent": {"O 2p": 98, "the rest": 1}, "shares_of_the_lowest_empty_state_percent": {"V 3d": 81, "O 2p": 15, "P 3p": 2, "the rest": 2}}, "ground_state": {"method": "r²SCAN", "program": "our DFT code", "energy_above_hull_meV_per_atom": 40, "magnetic_order": "none"}, "run_times": {"this_property": ["Our DFT code, r²SCAN single point with density of states (34 atoms, 60 k-points, 462-point k-mesh for the density of states): 3.0 min on 16 vCPUs (Intel Xeon)."]}}